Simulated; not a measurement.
{"formula": "C12H22N2O2S2", "space_group": "P-1", "property": "phonon spectrum", "method": {"name": "harmonic phonons by finite displacements in r²SCAN+rVV10", "program": "The DFT code for the forces and phonopy 4.13 for the interpolation, with our own scripts for the force constants and sums", "known_error": "In our tests of r²SCAN on insulators without moments, the highest optical frequency at Γ, without any longitudinal shift, was typically 1.3% from the measured one (91 crystals) and the entropy at 298 K 1.2% (62), with nine in ten within about 6 and 4%, but one soft polar mode was 30% too low."}, "notes": ["The force constants are from frozen waves at 8 distinct wavevectors, on a superlattice that is at least 11 Å across.", "The LO–TO splitting is from Born charges and ε∞ found by perturbation theory with r²SCAN.", "The sums over the modes are given whether or not the crystal survives to each temperature, and leave out anharmonicity and thermal expansion.", "The low modes, which move whole molecules or free atoms against one another, weren't tested against measurement.", "An instability between the calculated wavevectors could be missed, as could a weak one to a uniform strain.", "The Debye temperature is that of a Debye spectrum with the same mean frequency, and can lie far from the usual one, which rests on the sound waves.", "The dispersion's lines are in the reciprocal axes of the conventional cell, and run from Γ up to the wave that doubles the primitive cell. A point with * is interpolated, which is least sure for the lowest branches, and can make a real mode imaginary. At ζ = 0 the longitudinal modes have their shift for that direction. Only the lowest and the highest modes are listed, and … stands for the rest.", "Wavevectors q are in the reciprocal axes of the conventional cell.", "The remaining notes are on the crystal's structure and ground state.", "In a crystal of molecules, the gap in r²SCAN+rVV10 was typically 35 to 45% narrower than by G₀W₀ in our tests."], "caution": "Some of these results are doubtful; see the notes after them.", "structure": {"cell": {"a": 5.673, "b": 7.473, "c": 8.269, "alpha": 105.07, "beta": 96.26, "gamma": 92.33}, "sites": [["C", "2i", 0.0061, 0.3238, 0.175], ["C", "2i", 0.1489, 0.3485, 0.4701], ["C", "2i", 0.1534, 0.7917, 0.1283], ["C", "2i", 0.1992, 0.6699, 0.9575], ["C", "2i", 0.2347, 0.5351, 0.5943], ["C", "2i", 0.4014, 0.0235, 0.7658], ["H", "2i", 0.0007, 0.7339, 0.1724], ["H", "2i", 0.0695, 0.2572, 0.5374], ["H", "2i", 0.1128, 0.9305, 0.1187], ["H", "2i", 0.2202, 0.5269, 0.9648], ["H", "2i", 0.2538, 0.9836, 0.6645], ["H", "2i", 0.2949, 0.2812, 0.4099], ["H", "2i", 0.3229, 0.6223, 0.5275], ["H", "2i", 0.3609, 0.5137, 0.6952], ["H", "2i", 0.3668, 0.7168, 0.923], ["H", "2i", 0.3348, 0.0897, 0.8842], ["H", "2i", 0.493, 0.9008, 0.7764], ["O", "2i", 0.1985, 0.2689, 0.1323], ["N", "2i", 0.0311, 0.6274, 0.6605], ["S", "2i", 0.3974, 0.8187, 0.2945]], "relaxed_in": "r²SCAN+rVV10", "starting_structure": "a measured one from the Crystallography Open Database"}, "values": {"has_imaginary_modes": false, "highest_frequency_cm-1": 3147, "optical_frequencies_at_gamma_cm-1": [57, 71, 72, 79, 88, 88, 101, 122, 126, 131, 145, 160, 165, 184, 211, 215, 242, 260, 262, 277, 289, 316, 327, 333, 343, 363, 440, 447, 467, 517, 557, 586, 591, 624, 635, 702, 706, 739, 740, 764, 766, 820, 827, 847, 923, 929, 951, 953, 991, 1000, 1002, 1023, 1024, 1034, 1036, 1055, 1063, 1066, 1120, 1166, 1172, 1175, 1218, 1223, 1234, 1255, 1262, 1284, 1297, 1311, 1313, 1337, 1341, 1342, 1351, 1356, 1365, 1378, 1380, 1434, 1440, 1445, 1448, 1453, 1454, 1457, 1461, 1474, 1476, 1485, 1486, 1487, 1499, 1637, 1639, 2984, 2985, 3016, 3016, 3017, 3018, 3018, 3019, 3042, 3044, 3078, 3078, 3101, 3102, 3115, 3116, 3123, 3123, 3128, 3129, 3147, 3147], "frequencies_at_zone_boundary_cm-1": {"q = (0, 1/2, 0)": [37, 38, 46, 62, 62, 77, 81, 88, 93, 98, 101, 125, 131, 150, 157, 167, 187, 204, 218, 244, 258, 265, 272, 289, 317, 328, 334, 342, 365, 440, 447, 467, 517, 557, 586, 592, 624, 635, 703, 704, 739, 740, 763, 768, 819, 829, 847, 924, 929, 951, 952, 992, 1000, 1002, 1023, 1024, 1033, 1037, 1055, 1062, 1066, 1121, 1164, 1173, 1174, 1221, 1223, 1233, 1254, 1264, 1282, 1296, 1312, 1316, 1337, 1341, 1342, 1350, 1356, 1366, 1378, 1380, 1432, 1441, 1446, 1450, 1451, 1454, 1457, 1465, 1475, 1476, 1484, 1486, 1491, 1497, 1639, 1640, 2984, 2986, 3016, 3016, 3017, 3017, 3018, 3019, 3043, 3044, 3078, 3078, 3101, 3103, 3115, 3116, 3123, 3123, 3128, 3129, 3147, 3147], "q = (1/2, 1/2, 1/2)": [38, 61, 66, 72, 80, 80, 90, 92, 95, 109, 110, 123, 127, 133, 144, 168, 203, 215, 215, 234, 261, 264, 276, 285, 317, 324, 333, 347, 364, 435, 438, 474, 519, 558, 584, 592, 626, 628, 704, 706, 738, 740, 759, 769, 821, 825, 845, 922, 930, 949, 956, 992, 998, 1002, 1027, 1032, 1036, 1038, 1056, 1062, 1063, 1119, 1162, 1175, 1177, 1214, 1224, 1226, 1256, 1260, 1278, 1298, 1307, 1314, 1338, 1344, 1345, 1355, 1357, 1365, 1382, 1383, 1434, 1438, 1444, 1444, 1449, 1455, 1460, 1464, 1471, 1476, 1485, 1491, 1492, 1499, 1638, 1648, 2984, 2985, 3016, 3016, 3017, 3018, 3018, 3020, 3043, 3044, 3078, 3078, 3101, 3103, 3115, 3116, 3123, 3124, 3128, 3129, 3147, 3147], "q = (1/2, 1/2, 0)": [40, 51, 57, 71, 77, 85, 88, 91, 92, 101, 115, 122, 124, 138, 160, 166, 197, 209, 222, 245, 258, 263, 275, 297, 317, 322, 328, 340, 361, 438, 440, 474, 520, 557, 586, 591, 625, 629, 701, 706, 740, 740, 761, 766, 820, 827, 845, 921, 929, 953, 955, 992, 999, 1000, 1026, 1029, 1036, 1038, 1058, 1060, 1064, 1120, 1164, 1175, 1175, 1213, 1219, 1238, 1253, 1265, 1275, 1298, 1308, 1313, 1337, 1345, 1345, 1351, 1358, 1366, 1381, 1383, 1434, 1438, 1444, 1445, 1451, 1453, 1459, 1464, 1468, 1478, 1484, 1490, 1494, 1501, 1641, 1647, 2983, 2985, 3016, 3016, 3017, 3017, 3018, 3020, 3043, 3044, 3078, 3078, 3101, 3103, 3115, 3116, 3123, 3124, 3128, 3128, 3147, 3147], "q = (0, 0, 1/2)": [42, 44, 47, 54, 64, 71, 82, 89, 93, 110, 112, 120, 133, 150, 154, 166, 191, 209, 215, 239, 255, 264, 272, 283, 310, 328, 339, 347, 365, 438, 447, 467, 517, 558, 584, 591, 626, 635, 703, 705, 740, 740, 762, 768, 820, 828, 847, 923, 929, 950, 952, 994, 1000, 1003, 1024, 1027, 1035, 1037, 1056, 1062, 1066, 1120, 1164, 1174, 1174, 1225, 1226, 1229, 1253, 1265, 1282, 1297, 1311, 1314, 1338, 1343, 1343, 1352, 1356, 1365, 1379, 1380, 1436, 1438, 1448, 1448, 1454, 1455, 1457, 1461, 1476, 1482, 1483, 1487, 1489, 1497, 1643, 1643, 2984, 2985, 3016, 3016, 3017, 3017, 3019, 3019, 3042, 3044, 3078, 3078, 3102, 3102, 3115, 3116, 3122, 3124, 3128, 3128, 3147, 3147], "q = (1/2, 0, 0)": [44, 56, 61, 64, 69, 77, 82, 98, 101, 104, 116, 120, 126, 137, 150, 171, 204, 206, 218, 240, 262, 264, 275, 291, 316, 325, 328, 339, 364, 437, 440, 474, 519, 557, 586, 591, 625, 629, 703, 705, 739, 741, 764, 764, 819, 826, 845, 922, 929, 951, 955, 991, 1000, 1000, 1025, 1029, 1038, 1038, 1057, 1061, 1065, 1120, 1167, 1170, 1176, 1214, 1216, 1240, 1253, 1265, 1276, 1298, 1306, 1314, 1336, 1342, 1347, 1352, 1358, 1365, 1381, 1383, 1437, 1438, 1444, 1445, 1450, 1451, 1461, 1462, 1468, 1479, 1485, 1491, 1491, 1502, 1643, 1646, 2984, 2985, 3016, 3016, 3017, 3018, 3018, 3020, 3042, 3044, 3078, 3078, 3102, 3102, 3115, 3116, 3123, 3124, 3128, 3128, 3147, 3147], "q = (0, 1/2, 1/2)": [47, 47, 52, 65, 67, 77, 80, 81, 98, 106, 108, 119, 129, 145, 160, 165, 183, 216, 216, 234, 260, 262, 276, 283, 308, 331, 338, 346, 364, 438, 447, 468, 517, 557, 585, 591, 625, 635, 704, 706, 740, 740, 762, 768, 820, 827, 847, 923, 929, 951, 952, 991, 999, 1002, 1025, 1027, 1034, 1039, 1055, 1063, 1066, 1118, 1162, 1174, 1177, 1224, 1225, 1228, 1253, 1262, 1281, 1297, 1310, 1315, 1338, 1340, 1346, 1351, 1356, 1365, 1380, 1380, 1432, 1442, 1445, 1449, 1453, 1454, 1459, 1463, 1474, 1479, 1483, 1487, 1489, 1499, 1634, 1644, 2984, 2986, 3016, 3016, 3017, 3017, 3018, 3019, 3043, 3043, 3078, 3078, 3101, 3103, 3115, 3116, 3123, 3124, 3128, 3128, 3147, 3147], "q = (1/2, 0, 1/2)": [54, 55, 56, 63, 74, 79, 88, 92, 97, 105, 110, 118, 126, 136, 166, 167, 194, 216, 217, 237, 260, 262, 277, 292, 314, 322, 334, 348, 362, 436, 438, 474, 519, 557, 584, 592, 626, 629, 703, 705, 738, 740, 762, 766, 820, 826, 845, 921, 930, 952, 955, 993, 998, 1003, 1026, 1032, 1037, 1037, 1057, 1062, 1063, 1120, 1165, 1173, 1175, 1213, 1225, 1228, 1256, 1260, 1279, 1298, 1305, 1316, 1337, 1342, 1349, 1354, 1358, 1364, 1382, 1383, 1436, 1438, 1443, 1447, 1450, 1451, 1459, 1463, 1473, 1477, 1484, 1492, 1493, 1497, 1636, 1653, 2984, 2985, 3016, 3016, 3017, 3017, 3019, 3020, 3043, 3044, 3078, 3079, 3102, 3102, 3115, 3116, 3123, 3123, 3128, 3129, 3147, 3147]}, "dispersion_cm-1": {"(ζ, 0, 0)": {"ζ = 0": [0, 0, 0, 57, 71, 73, 79, 88, 89, 101, 122, 127, 131, 145, 160, 166, 184, "…", 3123, 3128, 3129, 3147, 3147], "ζ = 1/4*": [28, 38, 49, 60, 71, 78, 81, 84, 96, 105, 119, 121, 131, 140, 153, "…", 3123, 3128, 3129, 3147, 3147], "ζ = 1/2": [44, 56, 61, 64, 69, 77, 82, 99, 101, 104, 116, 120, 126, 137, 150, "…", 3123, 3124, 3128, 3128, 3147, 3147]}, "(0, ζ, 0)": {"ζ = 0": [0, 0, 0, 57, 71, 75, 79, 88, 92, 101, 122, 128, 131, 145, 160, 168, 184, "…", 3123, 3128, 3129, 3147, 3147], "ζ = 1/4*": [21, 30, 39, 51, 69, 73, 81, 86, 96, 101, 111, 126, 132, 147, 159, "…", 3123, 3128, 3129, 3147, 3147], "ζ = 1/2": [37, 38, 46, 62, 62, 77, 81, 88, 93, 98, 101, 125, 131, 150, 157, "…", 3123, 3128, 3129, 3147, 3147]}, "(0, 0, ζ)": {"ζ = 0": [0, 0, 0, 57, 71, 72, 79, 88, 88, 101, 122, 126, 131, 145, 160, 166, 186, "…", 3123, 3128, 3129, 3147, 3147], "ζ = 1/4*": [22, 28, 50, 60, 63, 72, 77, 86, 96, 103, 114, 122, 134, 145, 158, "…", 3123, 3128, 3129, 3147, 3147], "ζ = 1/2": [42, 44, 47, 54, 64, 71, 82, 89, 93, 110, 112, 120, 133, 150, 154, "…", 3124, 3128, 3129, 3147, 3147]}}, "density_of_states": {"bin_width_cm-1": 200, "percent_of_modes": [14, 10, 6, 7, 7, 10, 14, 12, 2, 0, 0, 0, 0, 0, 2, 17]}, "mean_frequency_cm-1": 1244, "mean_frequency_by_element_cm-1": {"C": 814, "H": 1677, "O": 480, "N": 793, "S": 270}, "debye_temperature_of_the_mean_frequency_K": 2386, "widest_gap_cm-1": 1320, "branch_groups": [{"branches": 16, "range_cm-1": [0, 171], "kinetic_energy_percent": {"C": 45, "S": 21, "O": 14, "H": 14}}, {"branches": 3, "range_cm-1": [183, 222], "kinetic_energy_percent": {"C": 50, "H": 30, "O": 11}}, {"branches": 1, "range_cm-1": [234, 245], "kinetic_energy_percent": {"C": 41, "S": 25, "H": 18, "N": 10}}, {"branches": 2, "range_cm-1": [255, 265], "kinetic_energy_percent": {"H": 57, "C": 22, "S": 12}}, {"branches": 2, "range_cm-1": [272, 297], "kinetic_energy_percent": {"H": 61, "C": 29}}, {"branches": 4, "range_cm-1": [308, 348], "kinetic_energy_percent": {"C": 37, "H": 30, "N": 13, "S": 12}}, {"branches": 1, "range_cm-1": [361, 365], "kinetic_energy_percent": {"O": 33, "C": 25, "S": 19, "H": 12, "N": 11}}, {"branches": 2, "range_cm-1": [435, 447], "kinetic_energy_percent": {"C": 37, "H": 36, "N": 14, "O": 13}}, {"branches": 1, "range_cm-1": [467, 474], "kinetic_energy_percent": {"C": 61, "H": 34}}, {"branches": 1, "range_cm-1": [517, 520], "kinetic_energy_percent": {"C": 45, "N": 30, "H": 13, "O": 11}}, {"branches": 1, "range_cm-1": [557, 559], "kinetic_energy_percent": {"C": 49, "O": 26, "H": 21}}, {"branches": 2, "range_cm-1": [584, 592], "kinetic_energy_percent": {"C": 45, "H": 34, "O": 11}}, {"branches": 2, "range_cm-1": [624, 635], "kinetic_energy_percent": {"C": 43, "H": 28, "O": 15, "N": 12}}, {"branches": 2, "range_cm-1": [701, 706], "kinetic_energy_percent": {"C": 65, "S": 17, "H": 16}}, {"branches": 2, "range_cm-1": [738, 741], "kinetic_energy_percent": {"C": 63, "S": 21, "H": 11}}, {"branches": 2, "range_cm-1": [759, 769], "kinetic_energy_percent": {"H": 67, "C": 28}}, {"branches": 2, "range_cm-1": [819, 829], "kinetic_energy_percent": {"C": 63, "H": 20}}, {"branches": 1, "range_cm-1": [845, 847], "kinetic_energy_percent": {"H": 60, "C": 33}}, {"branches": 2, "range_cm-1": [921, 930], "kinetic_energy_percent": {"C": 54, "H": 28, "N": 12}}, {"branches": 2, "range_cm-1": [949, 956], "kinetic_energy_percent": {"H": 67, "C": 31}}, {"branches": 3, "range_cm-1": [991, 1003], "kinetic_energy_percent": {"H": 66, "C": 28}}, {"branches": 4, "range_cm-1": [1023, 1039], "kinetic_energy_percent": {"C": 50, "H": 45}}, {"branches": 3, "range_cm-1": [1055, 1066], "kinetic_energy_percent": {"C": 63, "H": 33}}, {"branches": 1, "range_cm-1": [1118, 1121], "kinetic_energy_percent": {"C": 53, "H": 40}}, {"branches": 3, "range_cm-1": [1162, 1177], "kinetic_energy_percent": {"H": 65, "C": 22, "N": 11}}, {"branches": 3, "range_cm-1": [1213, 1240], "kinetic_energy_percent": {"H": 73, "C": 18}}, {"branches": 2, "range_cm-1": [1253, 1266], "kinetic_energy_percent": {"H": 59, "C": 22, "N": 17}}, {"branches": 1, "range_cm-1": [1275, 1284], "kinetic_energy_percent": {"H": 54, "C": 30, "N": 14}}, {"branches": 1, "range_cm-1": [1296, 1299], "kinetic_energy_percent": {"H": 64, "N": 23, "C": 11}}, {"branches": 2, "range_cm-1": [1305, 1316], "kinetic_energy_percent": {"H": 85, "C": 13}}, {"branches": 6, "range_cm-1": [1336, 1367], "kinetic_energy_percent": {"H": 78, "C": 20}}, {"branches": 2, "range_cm-1": [1378, 1383], "kinetic_energy_percent": {"H": 72, "C": 26}}, {"branches": 14, "range_cm-1": [1432, 1502], "kinetic_energy_percent": {"H": 83, "C": 10}}, {"branches": 2, "range_cm-1": [1634, 1663], "kinetic_energy_percent": {"C": 65, "O": 28}}, {"branches": 2, "range_cm-1": [2983, 2986], "kinetic_energy_percent": {"H": 94}}, {"branches": 6, "range_cm-1": [3016, 3020], "kinetic_energy_percent": {"H": 95}}, {"branches": 2, "range_cm-1": [3042, 3045], "kinetic_energy_percent": {"H": 95}}, {"branches": 2, "range_cm-1": [3078, 3079], "kinetic_energy_percent": {"H": 91}}, {"branches": 2, "range_cm-1": [3101, 3103], "kinetic_energy_percent": {"H": 91}}, {"branches": 2, "range_cm-1": [3115, 3116], "kinetic_energy_percent": {"H": 90}}, {"branches": 4, "range_cm-1": [3122, 3129], "kinetic_energy_percent": {"H": 91}}, {"branches": 2, "range_cm-1": [3147, 3147], "kinetic_energy_percent": {"H": 92}}], "zero_point_energy_meV_per_atom": 231.3, "vibrational_free_energy_meV_per_atom": {"50 K": 231, "100 K": 230, "200 K": 225, "298 K": 217, "600 K": 175, "1000 K": 86}, "vibrational_entropy_J_per_K_mol_atoms": {"50 K": 1.2, "100 K": 3.1, "200 K": 6.5, "298 K": 9.3, "600 K": 17.2, "1000 K": 25.6}, "isochoric_heat_capacity_J_per_K_mol_atoms": {"50 K": 2.0, "100 K": 3.7, "200 K": 6.1, "298 K": 8.4, "600 K": 14.3, "1000 K": 18.6}, "isochoric_specific_heat_at_298_K_J_per_g_K": 1.15, "mean_on_site_force_constant_N_per_m": {"C": 791, "H": 226, "O": 440, "N": 733, "S": 283}, "rms_displacement_along_one_axis_at_298_K_Å": {"C": 0.16, "H": 0.229, "O": 0.191, "N": 0.156, "S": 0.188}, "rms_displacement_along_one_axis_at_0_K_Å": {"C": 0.071, "H": 0.144, "O": 0.081, "N": 0.066, "S": 0.07}, "rms_displacement_by_axis_at_298_K_Å": {"C": {"a": 0.158, "b": 0.179, "c": 0.149}, "H": {"a": 0.223, "b": 0.247, "c": 0.222}, "O": {"a": 0.159, "b": 0.248, "c": 0.159}, "N": {"a": 0.145, "b": 0.188, "c": 0.138}, "S": {"a": 0.223, "b": 0.191, "c": 0.143}}}, "ground_state": {"method": "r²SCAN+rVV10", "program": "dft", "energy_above_hull_meV_per_atom": 124, "magnetic_order": "none"}, "notes_on_the_results": {"notes": ["The optical frequencies at Γ are without the shift of the longitudinal modes, which takes none above the highest.", "The zone's boundary is listed only where a wave doubles the cell. The softest mode there has 38% of its kinetic energy on C, 31% on S and 17% on O.", "The displacements are rough, since they rest on long waves that slide layers, chains or molecules past one another.", "The remaining notes are on the crystal's structure and ground state.", "Its volume ends 6% smaller than in the measured structure from which it began. The calculation leaves out thermal and zero-point expansion."]}, "run_times": {"this_property": ["r²SCAN+rVV10 single point, 541 runs: from 8 s (40 atoms, 48 k-points) to 47 s (80 atoms, 24 k-points) on 16 vCPUs (Intel Xeon), summing to 3.5 h.", "r²SCAN DFPT permittivity and Born charges with their ground state (40 atoms, 36 k-points, further k-points of its own for the field's response): 22 s on 16 vCPUs (Intel Xeon).", "phonopy, phonon spectrum and thermal properties from given force constants (40 atoms): 22 s on 4 vCPUs (AMD EPYC).", "phonopy, phonon density of states from given force constants (40 atoms): 8 s on 4 vCPUs (AMD EPYC).", "phonopy, phonon dispersion from given force constants (40 atoms): 2 s on 4 vCPUs (AMD EPYC).", "Together these used 56 vCPU-hours."]}}